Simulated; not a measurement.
{"formula": "LiPuAs2", "space_group": "Pm", "property": "electric field gradients and quadrupole couplings", "method": {"name": "r²SCAN", "program": "dft", "known_error": "In our tests on 74 crystals, none a known magnet or with a U, 83 quadrupole couplings lay typically 10% from the measured ones, but small ones can be far off, and in four salts with nearly degenerate d orbitals Fe's Mössbauer splittings were mostly 1.6 to 3 times too large."}, "notes": ["The gradients are for atoms at rest. Vzz is the tensor's principal value of largest size. A coupling is the size of eQVzz/h, for the isotope's tabulated quadrupole moment Q (Stone, IAEA, INDC(NDS)-0833, 2021). A site's number counts its element's sites in the structure's order.", "Spin–orbit coupling is left out, which can move the gradients at and beside Pu. In our tests it moved some heavy elements' by next to nothing, and Bi's in Bi₂Se₃ by over half.", "The gradients are those of the magnetic state, whose order, uneven filling of the orbitals or slight distortion can give a site a gradient or an asymmetry that the structure's symmetry forbids. Where it makes a site's atoms differ, the largest is given. An NQR line leaves out the hyperfine field of that order, which would split it.", "The remaining notes are on the crystal's structure and ground state.", "A partly filled 5f shell has several states in r²SCAN, and a calculation can end in one that is up to 0.1 eV per atom above the lowest, with another gap and another ranking of the magnetic orders. In our tests, r²SCAN's volumes for metals with moments on plutonium ran from 6% too small to 10% too large. An order of the 5f electrons can distort a crystal far more here than it really does: in our tests it strained a cubic one by 3.5%.", "The ground state's moments on plutonium are the spins alone, without the orbital moments that spin–orbit coupling brings. The real moments on plutonium, and their order, may be quite different, and in many such metals they vanish.", "DFT can miss strong correlation in the 5f bands of plutonium, so the real states at the Fermi level may be quite different.", "r²SCAN can give a metal moments that are too large, or that the real one lacks, and can choose the wrong order."], "caution": "The crystal's structure or ground state is in some doubt; see the notes after the results.", "values": {"sites": {"Li1": {"Vzz_1e21_V_per_m2": -0.06, "asymmetry": 0.14, "isotope": "7Li", "quadrupole_coupling_size_MHz": 0.054, "highest_NQR_line_MHz": 0.027}, "Li2": {"Vzz_1e21_V_per_m2": -0.05, "asymmetry": 0.06, "isotope": "7Li", "quadrupole_coupling_size_MHz": 0.053, "highest_NQR_line_MHz": 0.027}, "Li3": {"Vzz_1e21_V_per_m2": -0.06, "asymmetry": 0.06, "isotope": "7Li", "quadrupole_coupling_size_MHz": 0.055, "highest_NQR_line_MHz": 0.027}, "Li4": {"Vzz_1e21_V_per_m2": -0.05, "asymmetry": 0.05, "isotope": "7Li", "quadrupole_coupling_size_MHz": 0.052, "highest_NQR_line_MHz": 0.026}, "Pu1": {"Vzz_1e21_V_per_m2": null}, "Pu2": {"Vzz_1e21_V_per_m2": null}, "Pu3": {"Vzz_1e21_V_per_m2": null}, "Pu4": {"Vzz_1e21_V_per_m2": null}, "As1": {"Vzz_1e21_V_per_m2": -30.1, "asymmetry": 0.23, "Vzz_axis": "along c", "isotope": "75As", "quadrupole_coupling_size_MHz": 227, "highest_NQR_line_MHz": 114}, "As2": {"Vzz_1e21_V_per_m2": 4.17, "asymmetry": 0.14, "Vzz_axis": "at 49° to its shortest bond (to Li)", "isotope": "75As", "quadrupole_coupling_size_MHz": 31.4, "highest_NQR_line_MHz": 15.7}, "As3": {"Vzz_1e21_V_per_m2": -30.3, "asymmetry": 0.22, "Vzz_axis": "along c", "isotope": "75As", "quadrupole_coupling_size_MHz": 228, "highest_NQR_line_MHz": 115}, "As4": {"Vzz_1e21_V_per_m2": 4.08, "asymmetry": 0.14, "Vzz_axis": "at 49° to its shortest bond (to Li)", "isotope": "75As", "quadrupole_coupling_size_MHz": 30.7, "highest_NQR_line_MHz": 15.4}, "As5": {"Vzz_1e21_V_per_m2": 4.26, "asymmetry": 0.15, "Vzz_axis": "at 41° to its shortest bond (to Li)", "isotope": "75As", "quadrupole_coupling_size_MHz": 32.0, "highest_NQR_line_MHz": 16.1}, "As6": {"Vzz_1e21_V_per_m2": -30.3, "asymmetry": 0.23, "Vzz_axis": "along c", "isotope": "75As", "quadrupole_coupling_size_MHz": 228, "highest_NQR_line_MHz": 115}, "As7": {"Vzz_1e21_V_per_m2": 4.23, "asymmetry": 0.16, "Vzz_axis": "at 50° to its shortest bond (to Li)", "isotope": "75As", "quadrupole_coupling_size_MHz": 31.8, "highest_NQR_line_MHz": 16.0}, "As8": {"Vzz_1e21_V_per_m2": -30.2, "asymmetry": 0.23, "Vzz_axis": "along c", "isotope": "75As", "quadrupole_coupling_size_MHz": 227, "highest_NQR_line_MHz": 115}}}, "structure": {"cell": {"a": 7.91, "b": 3.943, "c": 10.466, "beta": 90.74}, "sites": [["Li", "1a", 0, 0, 0], ["Li", "1a", 0.4985, 0, 0.0006], ["Li", "1b", 0.2486, 0.5, 0.9994], ["Li", "1b", 0.7491, 0.5, 0.0008], ["Pu", "1a", 0.2554, 0, 0.2717], ["Pu", "1a", 0.7552, 0, 0.272], ["Pu", "1b", 0.4969, 0.5, 0.7287], ["Pu", "1b", 0.9948, 0.5, 0.7279], ["As", "1a", 0.0193, 0, 0.4978], ["As", "1a", 0.2463, 0, 0.8366], ["As", "1a", 0.5181, 0, 0.4986], ["As", "1a", 0.7454, 0, 0.8386], ["As", "1b", 0.0014, 0.5, 0.1638], ["As", "1b", 0.2309, 0.5, 0.5018], ["As", "1b", 0.5012, 0.5, 0.1633], ["As", "1b", 0.7303, 0.5, 0.502]], "relaxed_in": "r²SCAN", "starting_structure": "a calculated one from the Alexandria database"}, "ground_state": {"method": "r²SCAN", "program": "dft", "energy_above_hull_meV_per_atom": 0, "magnetic_order": "ferrimagnetic", "kind_of_order_is_decided_in_this_method": false}, "notes_on_the_results": {"notes": ["In 10²¹ V/m², Vzz comes out as −7.52 (asymmetry 0.07) at Pu1, −7.32 (asymmetry 0.11) at Pu2, −6.81 (asymmetry 0.16) at Pu3 and −6.7 (asymmetry 0.32) at Pu4. That isn't given as a value, since the f shell may be partly filled, and this calculation can't be relied on for which of its orbitals are filled.", "By Löwdin's projections, As3's p orbital along the axis of Vzz holds 1.37 electrons, and the two across it 0.97 each on average; As6's p orbital along the axis of Vzz holds 1.37 electrons, and the two across it 0.97 each on average; As8's p orbital along the axis of Vzz holds 1.37 electrons, and the two across it 0.97 each on average. These counts move charge from anions to cations, so they compare only between sites with like neighbours, and to about 0.03 electron. In our tests such counts followed large changes of a gradient, but not always those of about 10%.", "At Li1, Li2, Li3 and Li4, a coarser mesh of k-points may change the gradient by up to a quarter, or by 0.04 × 10²¹ V/m² where it is small.", "The remaining notes are on the crystal's structure and ground state.", "The crystal's structure is within 0.1 Å of space group P2_1/m.", "The crystal's relaxation began in space group P4/nmm with 8 atoms in the primitive cell, and didn't keep that symmetry.", "The magnetic order is undecided, since the lowest states are too close to rank with confidence. Its opposed Pu moments are equal, as in an antiferromagnet, and it counts as ferrimagnetic only because no symmetry relates their sites.", "Against the structure on which the magnetic orders were first compared, the lowest one's relaxation strains the crystal by up to 1.7% and shifts atoms by up to 0.16 Å.", "The ground state's bands, in r²SCAN, touch or overlap only slightly, and that functional can close a real gap.", "Spin–orbit coupling takes the ground state's density of states at the Fermi level from 0.13 to 0.39 per eV per atom."]}, "run_times": {"this_property": ["r²SCAN single point with electric field gradients (16 atoms, 560 k-points, spin-polarised): 17 min on 32 vCPUs (Intel Xeon).", "r²SCAN single point with electric field gradients (16 atoms, 280 k-points, spin-polarised): 9.7 min on 16 vCPUs (Intel Xeon).", "r²SCAN single point (16 atoms, 280 k-points, spin-polarised): 8.9 min on 16 vCPUs (Intel Xeon).", "Together these used 14 vCPU-hours."]}}